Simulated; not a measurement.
{"formula": "Be2Si2As3P", "space_group": "C2", "property": "point defect", "of": {"defect": "C on As's site", "site": ["As", "4c", 0.25, 0.2577, 0.7682]}, "method": {"name": "DD-RSH-CAM supercell at one k-point, with the atoms held where r²SCAN left them after a search in PBEsol, and corrected for its size", "program": "VASP 6.6.1, with our DFT code for the band gap and the permittivities, and pydefect 0.10.1 for the correction", "known_error": "Four deep acceptors' levels were 0.4 to 1.2 eV deeper than measured."}, "notes": ["Charges from +1 to −1 were calculated, in a supercell of 48 atoms whose images lie 9.9 Å apart. There, at one mean-value k-point, away from Γ, VASP relaxed nine defect structures with PBEsol, and then, with r²SCAN, the best at each charge that the defect held. A relaxation stops, often at its first step in the second functional, once it is predicted to gain under 4 meV more in the first or 8 meV in the second, and that gain is counted. One that runs out of steps may have up to 50 meV left. The size correction (after Kumagai and Oba) uses a static permittivity of 10.3 to 10.7 by axis. Of two sites it is on the one that is lowest at a charge of −1, by 0.16 eV in PBEsol. Its other charges were started only there, and on another site its levels may differ.", "Only the nearest neighbours are listed, so longer bonds may be left out.", "A shallow level's depth isn't the hybrid's own, since the model takes its mass and permittivity from the study in r²SCAN.", "The remaining notes are on the crystal's structure and ground state.", "The gap in r²SCAN is typically 20 to 30% too narrow, by our tests."], "caution": "Some of these results are doubtful; see the notes after them.", "structure": {"cell": {"a": 11.766, "b": 5.283, "c": 5.275, "beta": 116.52}, "sites": [["Be", "4c", 0.1219, 0, 0.8638], ["Si", "4c", 0.1232, 0.5138, 0.379], ["As", "2a", 0, 0.2419, 0], ["As", "4c", 0.25, 0.2577, 0.7682], ["P", "2b", 0, 0.7697, 0.5]], "relaxed_in": "r²SCAN", "starting_structure": "a calculated one from the Open Quantum Materials Database"}, "values": {"host_band_gap_eV": 1.65, "stable_charges": [0, -1], "transition_levels": [{"charges": "0/-1", "above_valence_band_eV": 0.05, "below_conduction_band_eV": 1.6, "kind": "shallow acceptor"}]}, "ground_state": {"method": "r²SCAN", "program": "our DFT code", "energy_above_hull_meV_per_atom": 4, "magnetic_order": "none"}, "notes_on_the_results": {"notes": ["VASP then ran DD-RSH-CAM on two of the defect's structures and on the perfect cell, with the atoms held. Those are the states that were stable in r²SCAN or might become so, and the hybrid hasn't tested any other charge. The valence-band top is the perfect cell's highest level, moved by r²SCAN's step from its k-point to the true top, and the gap of 1.7 eV is DD-RSH-CAM's by our DFT code. DD-RSH-CAM's share of exact exchange falls from 100% at short range to 11% at long range, which is the inverse of the crystal's electronic permittivity, and is half way between at 0.4 Å.", "As the Fermi level rises through the gap, the defect's charge goes from 0 to −1. (0/−1) is shallow: no deeper state of its hole was found, and a hydrogen-like model with a calculated band mass of 0.37 free-electron masses binds it by roughly 0.047 eV. No positive state was found to be stable in the gap.", "Counting from the valence-band top, the study from r²SCAN's energies, in HSE06's gap of 1.6 eV, has (0/−1) shallow, about 0.047 eV from the valence-band top by a hydrogen-like model.", "At a charge of −1, it has 2 Be at 1.87 Å and 2 Si at 1.88 Å, where As had 2 Be at 2.25 Å and 2 Si at 2.35 Å.", "In DD-RSH-CAM some of the charge is in a band at a charge of 0, so that state is left out.", "These further numbers aren't settled. A state at a charge of 0 isn't counted, since some of the charge is in a band. If it is counted, then by DD-RSH-CAM's own states, at 0 and −1, (0/−1) lies 0.36 eV above the valence-band top. The energy of so spread a hole depends on the cell. At its one k-point, the perfect crystal's highest filled level lies 0.12 eV below the valence-band top, and the hole gains up to 0.21 eV by exchange with itself."]}, "run_times": {"this_property": ["Our DFT code, r²SCAN DFPT permittivity and Born charges with their ground state (8 atoms, 147 k-points, 9×9×9 k-mesh for the density and further k-points of its own for the field's response): 72 s on 16 vCPUs (AMD EPYC).", "Our DFT code, RPA@r²SCAN dielectric matrix at one q-point with its ground state (8 atoms, 6 k-points, 1,317 empty bands, 150 eV screening cutoff): 24 s on 16 vCPUs (AMD EPYC).", "Our DFT code, DD-RSH-CAM single point (8 atoms, 5×5×5 k-mesh): 69 s on 16 vCPUs (AMD EPYC).", "Our DFT code, DD-RSH-CAM's screened stand-in single point with band energies (8 atoms, 5×5×5 k-mesh, bands at 1 k-point): 81 s on 16 vCPUs (AMD EPYC).", "Our DFT code, r²SCAN single point (8 atoms, 60 k-points): 9 s on 4 vCPUs (AMD EPYC).", "Our DFT code, HSE06 single point with band energies, 2 runs (8 atoms, 5×5×5 k-mesh, bands at 1 k-point): 63 to 67 s each on 16 vCPUs (AMD EPYC).", "Our DFT code, r²SCAN single point with band energies (8 atoms, 128 k-points, bands at 4 k-points): 13 s on 4 vCPUs (AMD EPYC).", "Our DFT code, r²SCAN DFPT Γ-point phonons, permittivity and Born charges with their ground state (8 atoms, 147 k-points, 9×9×9 k-mesh for the density and further k-points of its own for the field's response): 96 s on 16 vCPUs (AMD EPYC).", "pydefect, finite-size charge corrections, 9 runs: 2 to 4 s each on 4 vCPUs, summing to 20 s.", "Its runs, timed or not, include those on the perfect crystal, and the semilocal search for the defect's structures."]}}